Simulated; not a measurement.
{"formula": "LiGeSe2", "space_group": "P-1", "property": "point defect", "of": {"defect": "N on Se's site", "site": ["Se", "2i", 0.2945, 0.7849, 0.3965]}, "method": {"name": "HSE06 supercell at one k-point, with the atoms held where r²SCAN left them after a search in PBEsol, and corrected for its size", "program": "VASP 6.6.1, with our DFT code for the band gap and the permittivities, and pydefect 0.10.1 for the correction", "known_error": "Only two deep acceptors' levels were checked, which were 0.06 and 0.13 eV deeper than measured; it binds localised holes less deeply than our study in r²SCAN, by up to 2 eV in the widest gaps."}, "notes": ["Only the nearest neighbours are listed, so longer bonds may be left out.", "The remaining notes are on the crystal's structure and ground state.", "The gap in r²SCAN is typically 20 to 30% too narrow, by our tests."], "values": {"host_band_gap_eV": 2.06, "stable_charges": [0, -1], "further_charges_may_be_stable": true, "transition_levels": [{"charges": "0/-1", "above_valence_band_eV": 0.55, "below_conduction_band_eV": 1.52}]}, "structure": {"cell": {"a": 6.873, "b": 8.739, "c": 10.722, "alpha": 74.21, "beta": 76.09, "gamma": 68.93}, "sites": [["Li", "1a", 0, 0, 0], ["Li", "1f", 0.5, 0, 0.5], ["Li", "2i", 0.0093, 0.3525, 0.6913], ["Li", "2i", 0.4697, 0.3136, 0.176], ["Ge", "2i", 0.0405, 0.0275, 0.2948], ["Ge", "2i", 0.0521, 0.742, 0.5962], ["Ge", "2i", 0.0674, 0.616, 0.947], ["Se", "2i", 0.231, 0.3289, 0.4197], ["Se", "2i", 0.2391, 0.1417, 0.0957], ["Se", "2i", 0.2438, 0.0181, 0.7482], ["Se", "2i", 0.2605, 0.6643, 0.0712], ["Se", "2i", 0.2735, 0.5305, 0.7441], ["Se", "2i", 0.2945, 0.7849, 0.3965]], "relaxed_in": "r²SCAN", "starting_structure": "a measured one from the Crystallography Open Database"}, "ground_state": {"method": "r²SCAN", "program": "our DFT code", "energy_above_hull_meV_per_atom": 0, "magnetic_order": "none"}, "notes_on_the_results": {"notes": ["Charges from +1 to −1 were calculated, in a supercell of 72 atoms whose images lie 11.8 Å apart. There, at one mean-value k-point, away from Γ, VASP relaxed eleven defect structures with PBEsol, and then, with r²SCAN, the best at each charge that the defect held. A relaxation stops, often at its first step in the second functional, once it is predicted to gain under 4 meV more in the first or 8 meV in the second, and that gain is counted. One that runs out of steps may have up to 50 meV left. The size correction (after Kumagai and Oba) uses a static permittivity of 11 to 22 by axis. Of three sites it is on the one that is lowest at a charge of −1, by 0.55 and 0.64 eV in PBEsol. Its other charges were started only there, and on another site its levels may differ. Of the six sites that Se has, only three were calculated.", "VASP then ran HSE06 on three of the defect's structures and on the perfect cell, with the atoms held. Those are the states that were stable in r²SCAN or might become so, and the hybrid hasn't tested any other charge. The valence-band top is the perfect cell's highest level, moved by r²SCAN's step from its k-point to the true top, and the gap of 2.1 eV is HSE06's by our DFT code.", "As the Fermi level rises through the gap, the defect's charge goes from 0 to −1. (0/−1) lies 0.55 eV above the valence-band top and 1.52 eV below the conduction-band bottom. No positive state was found to be stable in the gap (but no starting structure put a second hole into the first one's distortion).", "Counting from the valence-band top, the study from r²SCAN's energies, in the same gap, has (0/−1) at 0.80 eV. That study's energy at a charge of 0 isn't plain r²SCAN's, whose self-interaction tends to spread a carrier. The trapped hole's energy is taken from its orbital, as calculated in the same structure without that carrier.", "At a charge of −1, it has 2 Ge at 1.83 Å and 1 Li at 2.07 Å, where Se had 2 Ge at 2.40 Å, and lies 0.7 Å off the site. At a charge of 0, with one unpaired electron and 84% of the atoms' spin on two Se, it has 2 Ge at 1.83 Å and 1 Li at 2.02 Å, where Se had 2 Ge at 2.40 Å, and lies 0.8 Å off the site, and one Li atom has moved 0.8 Å towards the defect's site.", "With self-interaction taken out, the study in r²SCAN traps a hole 0.80 eV from the valence-band top, at a charge of 0. Methods can differ by half an eV or more on such a carrier, even on one structure."]}, "run_times": {"this_property": ["Our DFT code, r²SCAN single point (24 atoms, 18 k-points): 18 s on 4 vCPUs (AMD EPYC).", "Our DFT code, HSE06 single point with band energies (24 atoms, 18 k-points, bands at 4 k-points): 3.5 min on 32 vCPUs (AMD EPYC).", "Our DFT code, r²SCAN single point with band energies (24 atoms, 48 k-points, bands at 4 k-points): 17 s on 16 vCPUs (AMD EPYC).", "Our DFT code, r²SCAN DFPT Γ-point phonons, permittivity and Born charges with their ground state (24 atoms, 30 k-points, further k-points of its own for the field's response): 5.2 min on 16 vCPUs (AMD EPYC).", "Our DFT code, r²SCAN DFPT Γ-point phonons with their ground state (24 atoms, 120 k-points): 8.8 min on 16 vCPUs (AMD EPYC).", "pydefect, finite-size charge corrections, 29 runs: 2 to 4 s each on 4 vCPUs (AMD EPYC), summing to 91 s.", "Its runs, timed or not, include those on the perfect crystal, and the semilocal search for the defect's structures."]}}